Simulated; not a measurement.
{"formula": "NiPt3", "space_group": "I4/mmm", "property": "phonon spectrum", "method": {"name": "harmonic phonons by finite displacements in r²SCAN", "program": "The DFT code for the forces and phonopy 4.13 for the interpolation, with our own scripts for the force constants and sums"}, "notes": ["The force constants are from frozen waves at 10 distinct wavevectors, on a superlattice that is at least 10 Å across.", "The electrons are smeared by 0.15 eV, which weakens any anomaly that comes from the Fermi surface.", "The zone's boundary is listed only where a wave doubles the cell.", "The k-points can move a metal's low modes far: in our tests a denser mesh raised one by half in one metal, and made a large imaginary one real in another.", "The spectrum is that of this magnetic state, and weak moments that the real metal lacks could hide an instability.", "The dispersion's lines are in the reciprocal axes of the conventional cell, and run from Γ up to the wave that doubles the primitive cell. A point with * is interpolated, which is least sure for the lowest branches, and can make a real mode imaginary.", "r²SCAN can invent an imaginary mode in a magnetic metal: in our test it gave a stable ferromagnet (hcp Co) a large one, in two programs.", "A negative frequency is an imaginary one.", "Wavevectors q are in the reciprocal axes of the conventional cell.", "The values leave out spin–orbit coupling.", "The remaining notes are on the crystal's structure and ground state.", "r²SCAN can give a metal moments that are too large, or that the real one lacks, and can choose the wrong order."], "caution": "Some of these results are doubtful; see the notes after them.", "values": {"has_imaginary_modes": null, "most_imaginary_frequency_cm-1": null, "most_imaginary_at": null, "highest_frequency_cm-1": null, "optical_frequencies_at_gamma_cm-1": null, "frequencies_at_zone_boundary_cm-1": null, "dispersion_cm-1": null, "density_of_states": null, "mean_frequency_cm-1": null, "zero_point_energy_meV_per_atom": null, "vibrational_entropy_J_per_K_mol_atoms": null, "isochoric_heat_capacity_J_per_K_mol_atoms": null}, "structure": {"cell": {"a": 3.852, "c": 7.719}, "sites": [["Ni", "2a", 0, 0, 0], ["Pt", "2b", 0, 0, 0.5], ["Pt", "4d", 0, 0.5, 0.25]], "relaxed_in": "r²SCAN", "starting_structure": "a calculated one from the Alexandria database"}, "ground_state": {"method": "r²SCAN", "program": "dft", "energy_above_hull_meV_per_atom": 40, "magnetic_order": "ferromagnetic"}, "notes_on_the_results": {"notes": ["Harmonic force constants are symmetric, but those from this crystal's frozen waves depart from that by up to 6.8 eV/Å², where under 0.01 is usual. So the waves' forces are unsound, perhaps because the electrons didn't keep one state as the atoms moved, and they don't show whether the crystal would distort. None of the spectrum's numbers counts as a value.", "The imaginary modes weren't calculated again with more k-points, although too few can make one where the bands are steep.", "There are imaginary modes at 9 of the 10 wavevectors that were calculated. The lowest calculated mode is 263i cm⁻¹ at q = (1/4, 1/4, 1). It has 92% of its kinetic energy on Pt, and moves the atoms mostly perpendicular to c. Pt moves furthest.", "The sums over the modes don't count as values, since they need every mode to be real. With every imaginary mode, which is 18.7% of all, taken as a real one of the same size, the sums over the zone give a mean frequency of 134 cm⁻¹, a zero-point energy of 24.9 meV per atom, and at 298 K an entropy of 38.9 and a heat capacity of 24.0 J/(K·mol of atoms).", "The forces are those of its calculated ferromagnetic order at 0 K.", "The remaining notes are on the crystal's structure and ground state.", "Another structure of this formula, one built by analogy with a form of CoPt₃, in space group R-3m, lies 36 meV per atom below the crystal."], "on_the_method": {"known_error": "This calculation's forces are unsound, so the errors that the method had in our tests don't apply to it."}}, "run_times": {"this_property": ["r²SCAN single point, 29 runs (spin-polarised): from 1.8 min (4 atoms, 3,072 k-points) to 42 min (16 atoms, 768 k-points) on 16 vCPUs, summing to 6.5 h.", "phonopy, phonon spectrum and thermal properties from given force constants (4 atoms): 2 s on 4 vCPUs (Intel Xeon).", "phonopy, phonon density of states from given force constants (4 atoms): 1 s on 4 vCPUs (Intel Xeon).", "phonopy, phonon dispersion from given force constants (4 atoms): 1 s on 4 vCPUs (Intel Xeon).", "Together these used 104 vCPU-hours."]}}